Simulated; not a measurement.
{"formula": "Li2Ta2O3F6", "space_group": "P3_121", "property": "band gap", "method": {"name": "HSE06, without phonons or spin–orbit coupling, but for the values that name the coupling", "program": "dft"}, "notes": ["HSE06's band edges were sought on its k-mesh, at points where the ground state's bands lie at or near their edges, and where its own levels pointed to a narrower gap. So a place that symmetry doesn't fix is usually taken from those bands, and is only rough.", "The change that spin–orbit coupling makes to the gap is from HSE06 made self-consistent with it.", "HSE06's band edges weren't searched for again with the coupling, so its gap with that may really be narrower.", "Coordinates of k are in the reciprocal axes of the conventional cell."], "caution": "The crystal's structure or ground state is in some doubt; see the notes after the results.", "structure": {"cell": {"a": 5.61, "c": 20.904}, "sites": [["Li", "6c", 0.0057, 0.4541, 0.5238], ["Ta", "6c", 0.1168, 0.332, 0.3796], ["O", "3a", 0.9133, 0, "1/3"], ["O", "6c", 0.0728, 0.5745, 0.9921], ["F", "6c", 0.1234, 0.8338, 0.2362], ["F", "6c", 0.1682, 0.3574, 0.8833], ["F", "6c", 0.2872, 0.6371, 0.4436]], "relaxed_in": "r²SCAN", "starting_structure": "a calculated one from the Materials Project"}, "values": {"band_gap_eV": 5.5, "gap_type": "direct", "valence_top_at": "near k = (0.03, 0, 0.08)", "conduction_bottom_at": "near k = (0.03, 0, 0.08)", "least_direct_gap_eV": 5.5, "band_gap_with_spin_orbit_eV": 5.37, "least_direct_gap_with_spin_orbit_eV": 5.37}, "ground_state": {"method": "r²SCAN", "program": "dft", "energy_above_hull_meV_per_atom": 0, "band_gap_eV": 4.43, "band_gap_with_spin_orbit_eV": 4.28, "magnetic_order": "none"}, "notes_on_the_results": {"notes": ["The remaining notes are on the crystal's structure and ground state.", "The ground state's band edges weren't searched for again with spin–orbit coupling, so its gap with that may be too wide."], "on_the_method": {"known_error": "In our tests on 35 oxides of early transition metals to which it gave over 4 eV, HSE06's gap was always wider than the measured one, mostly an edge of absorption, by 1.0 eV on average."}}, "run_times": {"this_property": ["HSE06 single point with band energies, 2 runs (39 atoms): 59 s (9 k-points, bands at 2 k-points) and 92 s (16 k-points, bands at 4 k-points) on 16 vCPUs (AMD EPYC).", "HSE06+SOC single point with band energies (39 atoms, 9 k-points, bands at 2 k-points): 4.2 min on 32 vCPUs (AMD EPYC).", "Together these used 2.9 vCPU-hours."]}}